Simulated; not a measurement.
{"formula": "V4MoMn5", "space_group": "P4/mmm", "property": "magnetic ground state among collinear orders", "method": {"name": "r²SCAN", "program": "dft", "known_error": "On metals of V to Ni other than oxides and halides in our tests, it told rightly whether a magnet has a net moment or is an antiferromagnet in 82 of 96, made strong magnets' net moments 14% too large on average, and gave moments to 13 of 22 that have no magnetic order. Its competing phases and elements may have used any of our builds. Put on one zero, their energies agreed within 0.13 meV per atom in nine of ten, but about one magnetic run in fifty ended in another state."}, "notes": ["The moments are spins alone, and a site's is that within a sphere whose radius is about 0.4 of its atom's shortest bond.", "A label such as V1 counts that element's sites, in the structure's order.", "The polarisation is averaged over about 0.1 eV.", "Moments that are too large can reverse the polarisation's sign, as they do in iron.", "In our tests r²SCAN made most magnetic metals' net moments too large, a few by over half. A weak moment can be several times too large, and even a large one may not be real.", "r²SCAN's large moments on V made several metals' volumes over 5% too large in our tests."], "caution": "Some of these results are doubtful; see the notes after them.", "structure": {"cell": {"a": 2.97, "c": 15.155}, "sites": [["V", "2g", 0, 0, 0.2036], ["V", "2g", 0, 0, 0.4012], ["Mo", "1a", 0, 0, 0], ["Mn", "1d", 0.5, 0.5, 0.5], ["Mn", "2h", 0.5, 0.5, 0.1065], ["Mn", "2h", 0.5, 0.5, 0.3031]], "relaxed_in": "r²SCAN", "starting_structure": "a calculated one from the Alexandria database"}, "values": {"magnetic_order": "ferrimagnetic", "kind_of_order_is_decided_in_this_method": true, "net_moment_μB_per_formula_unit": 2.56, "magnetisation_T": 0.22, "site_moments_μB": {"V1": -1.93, "V2": -1.96, "Mo": -0.89, "Mn1": 2.66, "Mn2": 2.64, "Mn3": 2.67}, "spin_polarisation_at_fermi_level_percent": 17, "list_of_orders": [{"order": "the ground state's order (spins opposed in all of the Mn2–V1 pairs at 2.56 Å, all of the Mn3–V2 pairs at 2.57 Å, none of the Mn1–Mn3 pairs at 2.98 Å and none of the Mn2–Mn2 pairs at 3.23 Å)", "energy_meV_per_magnetic_atom": 0}, {"order": "spins opposed in all of the Mn2–V1 pairs at 2.56 Å, all of the Mn3–V2 pairs at 2.57 Å, none of the Mn1–Mn3 pairs at 2.98 Å and all of the Mn2–Mn2 pairs at 3.23 Å", "energy_meV_per_magnetic_atom": 18.9}, {"order": "spins opposed in all of the Mn2–V1 pairs at 2.56 Å, all of the Mn3–V2 pairs at 2.57 Å, half of the Mn1–Mn3 pairs at 2.98 Å and all of the Mn2–Mn2 pairs at 3.23 Å (1.9 μB on only 3/4 of the V)", "energy_meV_per_magnetic_atom": 100}]}, "ground_state": {"method": "r²SCAN", "program": "dft", "energy_above_hull_meV_per_atom": 52}, "notes_on_the_results": {"notes": ["By their coarse meshes of k-points, the list's energies can be several meV off.", "Spins are opposed in all of the Mn2–V1 pairs at 2.56 Å and in all of the Mn3–V2 pairs at 2.57 Å.", "This is the lowest state found from 89 collinear starts. The list's distances and energies, per V or Mn atom, are from rougher runs with fewer k-points, on the structure relaxed from parallel spins. Some spins of a parallel start turned over by themselves, so there is no relaxed parallel state to compare with. The list leaves out further states, from +140 up."]}}